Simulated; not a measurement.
{"formula": "Mo2SeS3", "space_group": "P3m1", "property": "dielectric response", "method": {"name": "r²SCAN perturbation theory for the field, and r²SCAN+rVV10 finite displacements for the vibrations, at 0 K", "program": "dft"}, "notes": ["In our tests on crystals that have gaps under 1.5 eV and no Pb or Bi, the electronic permittivity was up to 40% off.", "The indices and the reflectance, at normal incidence, hold well below the gap and above the vibrations, and the polarisability is by Clausius and Mossotti's relation. A single permittivity is a mean over directions, and the single index and the reflectance follow from the mean electronic permittivity. The principal indices are listed lowest first, and the birefringence is their spread.", "Tensors have x along a and y in the plane of a and b, and a Born tensor is that of the atom at its site's listed position, with a row for each direction of the field. An element's sites are numbered in the structure's order.", "The listed frequencies are harmonic, at Γ and transverse, with each degenerate set given once. Stability away from Γ wasn't calculated.", "The static permittivity is for a cell that keeps its shape, so it leaves out any part from a piezoelectric strain."], "caution": "Some of these results are doubtful; see the notes after them.", "structure": {"cell": {"a": 3.205, "c": 12.595}, "sites": [["Mo", "1a", 0, 0, 0], ["Mo", "1b", "1/3", "2/3", 0.4899], ["Se", "1a", 0, 0, 0.6252], ["S", "1a", 0, 0, 0.3682], ["S", "1b", "1/3", "2/3", 0.1228], ["S", "1b", "1/3", "2/3", 0.8773]], "relaxed_in": "r²SCAN+rVV10", "starting_structure": "a calculated one from the Materials Project"}, "values": {"static_permittivity": 12.3, "electronic_permittivity": 12.1, "ionic_permittivity": 0.17, "refractive_index": 3.48, "principal_refractive_indices": [2.462, 3.89, 3.89], "birefringence": 1.428, "reflectance_below_the_gap": 0.306, "electronic_polarisability_Å3_per_formula_unit": 21.1, "static_permittivity_tensor": [[15.4, 0, 0], [0, 15.4, 0], [0, 0, 6.1]], "electronic_permittivity_tensor": [[15.1, 0, 0], [0, 15.1, 0], [0, 0, 6.06]], "born_charges_e": [{"site": "Mo1", "mean": -0.74, "tensor": [[-0.83, 0, 0], [0, -0.83, 0], [0, 0, -0.56]]}, {"site": "Mo2", "mean": -1.06, "tensor": [[-1.32, 0, 0], [0, -1.32, 0], [0, 0, -0.56]]}, {"site": "Se", "mean": 0.73, "tensor": [[0.92, 0, 0], [0, 0.92, 0], [0, 0, 0.35]]}, {"site": "S1", "mean": 0.32, "tensor": [[0.39, 0, 0], [0, 0.39, 0], [0, 0, 0.17]]}, {"site": "S2", "mean": 0.4, "tensor": [[0.42, 0, 0], [0, 0.42, 0], [0, 0, 0.38]]}, {"site": "S3", "mean": 0.35, "tensor": [[0.42, 0, 0], [0, 0.42, 0], [0, 0, 0.22]]}], "infrared_active_frequencies_cm-1": [52, 209, 282, 296, 357, 378, 411, 447, 466], "permittivity_that_each_adds": [0.0, 0.06, 0.0, 0.0, 0.06, 0.04, 0.0, 0.0, 0.01], "other_optical_frequencies_cm-1": [29], "highest_polar_longitudinal_frequency_cm-1": 467}, "ground_state": {"method": "r²SCAN+rVV10", "program": "dft", "energy_above_hull_meV_per_atom": 7, "magnetic_order": "none"}, "notes_on_the_results": {"notes": ["The least direct gap is only 1.32 eV in r²SCAN, whose gaps are usually too narrow, so the electronic permittivity and the figures that follow from it may be too large. In our tests r²SCAN's ε∞ was 7% above measurement in GaAs, but 29% in Cu₂O, whose band edge has d states.", "Of the 0.17 that the ions add to the mean permittivity, 0.06 comes from the vibration at 209 cm⁻¹ (kinetic energy 58% Se, 27% S and 15% Mo), 0.06 from that at 357 cm⁻¹ (57% S and 39% Mo) and 0.04 from that at 378 cm⁻¹ (60% S and 40% Mo). The polar vibrations' mean frequency, weighted by what each adds and taken over inverse squares, is 279 cm⁻¹. That leaves out those under 209 cm⁻¹, which together add under 0.01.", "The lowest optical vibration's kinetic energy is 54% Mo, 29% S and 17% Se, and the highest one's 61% S and 39% Mo.", "The remaining notes are on the crystal's structure and ground state.", "An estimate puts this formula's other structure higher. It rests on a stored DFT result in the DFT code's r²SCAN, shifted by a fit to the scale of the DFT code's r²SCAN+rVV10. Only the shift depends on a structure that a learned potential relaxed.", "At its size, the gap in r²SCAN+rVV10 is typically 20 to 40% too narrow, by our tests, and can be under half the real one."], "on_the_method": {"known_error": "In our tests against measurements, in r²SCAN, electronic permittivities over 5, in transition metals' compounds, were typically 16% too high (12 crystals), and static ones under 20 in those compounds were 13% off (10, mostly measured at room temperature)."}}, "run_times": {"this_property": ["r²SCAN+rVV10 finite-difference Γ-point phonons with their ground state (6 atoms, 225 k-points): 95 s on 4 vCPUs (Intel Xeon Platinum 8488C).", "r²SCAN DFPT permittivity and Born charges with their ground state (6 atoms, 225 k-points, 225-point k-mesh for the density and further k-points of its own for the field's response): 22 s on 4 vCPUs (AMD EPYC 9R45).", "Together these used 7.8 vCPU-minutes."]}}